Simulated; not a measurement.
{"material": "Ti on 3C-SiC(110)", "family": "contacts to silicon carbide", "design": {"semiconductor": "3C-SiC", "face": "(110)", "contact": "Ti"}, "name": "Ti on 3C-SiC(110)", "semiconductor": "3C-SiC", "semiconductor_face": "(110)", "contact": "Ti", "contact_structure": "hcp", "contact_space_group": "P6_3/mmc", "spin": "none, so any magnetic order is left out", "terminating_element": null, "segregated_element": null, "method": "Periodic cells of alternating semiconductor and contact, each with two interfaces and its own orientation of the contact, which takes the strain. The learned potential PET-MAD chose each cell's endings and arrangement. Our DFT code then relaxed all but the semiconductor's middle in r²SCAN (PAW, 480 eV). A barrier joins r²SCAN's Fermi level to the bulk's HSE06 band edges through the electrostatic potential in that middle, with spin–orbit coupling in the valence edge. It and the interface energy are means of the cell's two interfaces. The interface energy is against the bulk semiconductor and the strained contact, whose strain energy is the learned potential's, at the chemical potentials given, which are in the middle of any range that is left free, and against the pure element for any added atoms. That with no reservoir has each cell at the potentials that favour it least, of those that the two crystals allow. A relaxation has settled once its forces are under 0.12 eV/Å and the next step promises under 0.03 eV, or once they are under 0.35 eV/Å and two steps have gained under 0.03 eV.", "check_against_measurements": {"summary": "This method failed its comparison with measurements on such contacts. Against 8 published barriers of cleanly laid or reacted contacts on bare 6H-SiC, it was 0.39 eV off (root mean square), and 0.18 eV too high on average. Seven more, on oxygen-covered 3C-SiC, were 0.71 eV too low. Over all 15, the difference between two contacts was 0.51 eV off, which is worse than the 0.41 eV of predicting none, and had the right sign in only 12 of 23 pairs that differ by 0.2 eV or more. Most compounds, and interface energies, are unchecked. The calculated gaps are 0.11 to 0.14 eV under the measured ones in Hara's thesis (Kyoto University). So these values are this method's, and aren't known to be a real contact's.", "properties": {}}, "notes": ["every interface is clean and at 0 K; the search lets the outer 3 to 4 Å of each crystal mix, which for a reactive metal can take up most or all of the contact, as that may be only 11 Å thick", "the search is short and can miss the lowest arrangement, and the barriers have no image lowering or band bending", "the k-mesh is shifted to leave out the zone's centre, so states at a band's very edge aren't sampled; a negative barrier means that the Fermi level lies in the band, and its size is rough", "VASP supplied the band edges' small steps from the k-mesh to the true extrema, and the spin–orbit shift"], "caution": "Some of these results are doubtful; see the notes after them.", "electron_barrier_eV": 0.15, "hole_barrier_eV": 2.07, "hse06_band_gap_eV": 2.22, "interface_energy_J_per_m2": 0.3, "interface_energy_with_no_reservoir_J_per_m2": 0.33, "values_are": "means over the cells", "cells_without_a_result": 0, "barrier_standard_error_eV": 0.14, "barrier_standard_error_is": "from the 0.27 eV by which such a contact's cells usually scatter", "chemical_potentials_against_the_elements_eV": {"Si": -0.36, "C": -0.36, "Ti": 0.0}, "cells": [{"contact_face": "(10-10)", "contact_strains_percent": [2.2, -3.7], "area_angstrom2": 67.0, "formula": "C60Si60Ti50", "electron_barrier_eV": 0.14, "hole_barrier_eV": 2.08, "interface_energy_J_per_m2": 0.27, "k_mesh": [6, 2, 1], "largest_force_eV_per_angstrom": 0.171, "relaxation_settled": false, "thickest_mixed_layer_angstrom": 0.0, "contact_atoms": 50, "contact_atoms_over_3.6_angstrom_from_the_semiconductors": 30, "structure_from_the_learned_potential": {"lattice_angstrom": [[3.079, 4.354, 0.0], [-9.236, 8.707, 0.0], [-3.185, 4.307, 30.569]], "species": ["Ti", "Ti", "Ti", "Ti", "Ti", "Ti", "Ti", "Ti", "Ti", "Ti", "Ti", "Ti", "Ti", "Ti", "Ti", "C", "C", "C", "Si", "C", "C", "Si", "Si", "Si", "Si", "C", "C", "Si", "C", "Si", "Si", "Si", "Si", "C", "C", "Si", "C", "Si", "C", "Si", "C", "Si", "C", "Si", "C", "Si", "C", "Si", "C", "Si", "C", "Si", "C", "Si", "C", "Si", "C", "Si", "C", "Si", "C", "Si", "C", "Si", "C", "Si", "C", "Si", "C", "Si", "C", "Si", "C", "Si", "C", "Si", "C", "Si", "C", "Si", "C", "Si", "C", "Si", "C", "Si", "C", "Si", "C", "Si", "C", "Si", "C", "Si", "C", "Si", "C", "Si", "C", "Si", "C", "Si", "C", "Si", "C", "Si", "C", "Si", "C", "Si", "C", "Si", "C", "Si", "C", "C", "Si", "C", "Si", "Si", "Si", "C", "Si", "C", "C", "Si", "Si", "Si", "Si", "C", "C", "Si", "C", "C", "C", "Ti", "Ti", "Ti", "Ti", "Ti", "Ti", "Ti", "Ti", "Ti", "Ti", "Ti", "Ti", "Ti", "Ti", "Ti", "Ti", "Ti", "Ti", "Ti", "Ti", "Ti", "Ti", "Ti", "Ti", "Ti", "Ti", "Ti", "Ti", "Ti", "Ti", "Ti", "Ti", "Ti", "Ti", "Ti"], "cartesian_positions_angstrom": [[-1.542, 2.222, -12.937], [-4.554, 10.9, -13.1], [-3.33, 8.587, -12.305], [-2.898, 4.548, -12.332], [3.019, 4.274, -12.342], [-6.117, 6.589, -10.598], [0.033, 2.207, -10.575], [-0.057, 6.535, -10.585], [-6.131, 10.87, -10.551], [-3.083, 6.565, -10.515], [-4.617, 4.365, -9.994], [-7.709, 8.721, -9.915], [-4.616, 8.754, -9.717], [-1.553, 4.365, -9.812], [1.54, 4.369, -9.911], [-6.151, 7.661, -8.494], [-3.082, 7.645, -8.492], [-3.078, 3.304, -8.508], [-4.632, 6.48, -8.433], [-6.157, 12.019, -8.512], [0.003, 3.295, -8.505], [-4.605, 10.919, -8.426], [-7.69, 10.873, -8.438], [-1.541, 2.149, -8.446], [-1.533, 6.547, -8.422], [-4.611, 9.777, -6.931], [1.535, 5.421, -6.916], [-6.157, 8.712, -6.94], [-1.54, 5.416, -6.924], [-3.074, 8.693, -6.936], [-3.085, 4.346, -6.944], [-9.236, 8.707, -6.948], [0.001, 4.343, -6.944], [-4.624, 5.418, -6.898], [-7.695, 9.781, -6.913], [-4.618, 10.888, -5.379], [-6.154, 7.62, -5.405], [-1.54, 6.527, -5.379], [-3.082, 3.262, -5.403], [-4.618, 6.53, -5.371], [-3.081, 7.614, -5.399], [-7.696, 10.886, -5.373], [-6.158, 11.974, -5.408], [-1.541, 2.179, -5.376], [0.001, 3.261, -5.403], [-6.157, 8.708, -3.848], [-4.618, 9.796, -3.848], [-3.079, 4.354, -3.848], [-1.539, 5.442, -3.848], [-3.079, 8.708, -3.848], [-4.618, 5.442, -3.848], [-9.236, 8.708, -3.848], [-7.696, 9.796, -3.848], [0.0, 4.354, -3.848], [1.539, 5.442, -3.848], [-4.618, 10.884, -2.309], [-6.157, 7.619, -2.309], [-1.539, 6.531, -2.309], [-3.079, 3.265, -2.309], [-4.618, 6.531, -2.309], [-3.079, 7.619, -2.309], [-7.696, 10.884, -2.309], [-6.157, 11.973, -2.309], [-1.539, 2.177, -2.309], [0.0, 3.265, -2.309], [-6.157, 8.708, -0.77], [-4.618, 9.796, -0.77], [-3.079, 4.354, -0.77], [-1.539, 5.442, -0.77], [-3.079, 8.708, -0.77], [-4.618, 5.442, -0.77], [-9.236, 8.708, -0.77], [-7.696, 9.796, -0.77], [0.0, 4.354, -0.77], [1.539, 5.442, -0.77], [-4.618, 10.884, 0.77], [-6.157, 7.619, 0.77], [-1.539, 6.531, 0.77], [-3.079, 3.265, 0.77], [-4.618, 6.531, 0.77], [-3.079, 7.619, 0.77], [-7.696, 10.884, 0.77], [-6.157, 11.973, 0.77], [-1.539, 2.177, 0.77], [0.0, 3.265, 0.77], [-6.157, 8.708, 2.309], [-4.618, 9.796, 2.309], [-3.079, 4.354, 2.309], [-1.539, 5.442, 2.309], [-3.079, 8.708, 2.309], [-4.618, 5.442, 2.309], [-9.236, 8.708, 2.309], [-7.696, 9.796, 2.309], [0.0, 4.354, 2.309], [1.539, 5.442, 2.309], [-4.618, 10.884, 3.848], [-6.157, 7.619, 3.848], [-1.539, 6.531, 3.848], [-3.079, 3.265, 3.848], [-4.618, 6.531, 3.848], [-3.079, 7.619, 3.848], [-7.696, 10.884, 3.848], [-6.157, 11.973, 3.848], [-1.539, 2.177, 3.848], [0.0, 3.265, 3.848], [-6.157, 8.712, 5.369], [-4.617, 9.795, 5.406], [-3.079, 4.354, 5.369], [-1.542, 5.434, 5.397], [-3.08, 8.708, 5.384], [-4.619, 5.437, 5.401], [-9.235, 8.714, 5.372], [-7.693, 9.795, 5.405], [0.003, 4.355, 5.375], [1.54, 5.441, 5.404], [-6.158, 7.605, 6.903], [1.543, 2.17, 6.945], [-3.081, 3.235, 6.889], [-4.62, 10.884, 6.946], [-1.537, 2.172, 6.945], [-1.535, 6.513, 6.932], [0.006, 3.245, 6.916], [-4.625, 6.528, 6.937], [-6.158, 11.958, 6.913], [-3.077, 7.593, 6.94], [0.017, 4.356, 8.428], [-0.003, -0.006, 8.434], [-6.151, 8.677, 8.438], [-3.074, 8.756, 8.422], [-7.697, 9.824, 8.504], [-4.628, 9.841, 8.508], [-3.093, 4.292, 8.422], [1.536, 5.485, 8.513], [-1.542, 5.455, 8.486], [-4.617, 5.48, 8.496], [-6.175, 10.892, 9.873], [-0.038, 2.198, 9.88], [-3.086, 6.583, 9.667], [-0.027, 6.514, 9.982], [-6.208, 6.525, 9.97], [-1.57, 4.375, 10.514], [-4.616, 8.681, 10.564], [1.568, 4.356, 10.604], [-7.684, 8.744, 10.558], [-4.522, 4.402, 10.597], [-4.773, 10.982, 12.358], [-1.56, 2.328, 12.366], [-1.944, 6.366, 12.275], [-3.172, 8.711, 12.925], [-0.208, 0.014, 13.126], [-0.348, 8.484, 13.229], [-4.74, 6.484, 12.495], [-6.092, 8.717, 13.121], [1.378, 2.14, 12.453], [-0.019, 4.546, 13.059], [-2.99, 6.746, 14.828], [-3.404, 10.649, 14.87], [-4.757, 13.028, 15.421], [-0.19, 2.266, 14.86], [-1.732, 4.4, 15.567], [-4.555, 4.566, 15.726], [-4.967, 8.48, 15.727], [-6.251, 10.81, 15.002], [1.547, 4.309, 15.712], [-0.125, 6.506, 15.128], [-3.247, 8.749, 18.084], [-4.568, 11.103, 17.393], [1.267, 1.928, 17.428], [-0.133, 4.365, 18.085], [-1.848, 6.483, 17.432]]}, "structure_relaxed_in_r2scan": {"lattice_angstrom": [[3.079, 4.354, 0.0], [-9.236, 8.707, 0.0], [-3.15, 4.406, 30.539]], "species": ["Ti", "Ti", "Ti", "Ti", "Ti", "Ti", "Ti", "Ti", "Ti", "Ti", "Ti", "Ti", "Ti", "Ti", "Ti", "C", "C", "C", "Si", "C", "C", "Si", "Si", "Si", "Si", "C", "C", "Si", "C", "Si", "Si", "Si", "Si", "C", "C", "Si", "C", "Si", "C", "Si", "C", "Si", "C", "Si", "C", "Si", "C", "Si", "C", "Si", "C", "Si", "C", "Si", "C", "Si", "C", "Si", "C", "Si", "C", "Si", "C", "Si", "C", "Si", "C", "Si", "C", "Si", "C", "Si", "C", "Si", "C", "Si", "C", "Si", "C", "Si", "C", "Si", "C", "Si", "C", "Si", "C", "Si", "C", "Si", "C", "Si", "C", "Si", "C", "Si", "C", "Si", "C", "Si", "C", "Si", "C", "Si", "C", "Si", "C", "Si", "C", "Si", "C", "Si", "C", "Si", "C", "C", "Si", "C", "Si", "Si", "Si", "C", "Si", "C", "C", "Si", "Si", "Si", "Si", "C", "C", "Si", "C", "C", "C", "Ti", "Ti", "Ti", "Ti", "Ti", "Ti", "Ti", "Ti", "Ti", "Ti", "Ti", "Ti", "Ti", "Ti", "Ti", "Ti", "Ti", "Ti", "Ti", "Ti", "Ti", "Ti", "Ti", "Ti", "Ti", "Ti", "Ti", "Ti", "Ti", "Ti", "Ti", "Ti", "Ti", "Ti", "Ti"], "cartesian_positions_angstrom": [[-1.569, 2.256, -13.123], [-4.568, 10.968, -13.064], [-3.043, 8.669, -12.452], [-3.11, 4.414, -12.361], [3.012, 4.378, -12.405], [-6.123, 6.526, -10.571], [0.008, 2.207, -10.544], [0.034, 6.566, -10.578], [-6.189, 10.958, -10.573], [-3.094, 6.59, -10.566], [-4.587, 4.337, -9.845], [-7.662, 8.68, -9.95], [-4.621, 8.705, -9.825], [-1.529, 4.34, -9.94], [1.545, 4.361, -9.73], [-6.145, 7.656, -8.506], [-3.063, 7.645, -8.498], [-3.068, 3.31, -8.504], [-4.607, 6.497, -8.446], [-6.142, 12.0, -8.496], [0.012, 3.294, -8.495], [-4.602, 10.875, -8.454], [-7.686, 10.816, -8.451], [-1.533, 2.187, -8.44], [-1.521, 6.484, -8.46], [-4.613, 9.776, -6.92], [1.544, 5.426, -6.914], [-6.152, 8.698, -6.95], [-1.529, 5.423, -6.905], [-3.071, 8.698, -6.952], [-3.068, 4.35, -6.95], [-9.228, 8.699, -6.949], [0.005, 4.345, -6.947], [-4.61, 5.422, -6.905], [-7.69, 9.774, -6.894], [-4.612, 10.885, -5.385], [-6.154, 7.619, -5.396], [-1.538, 6.534, -5.381], [-3.079, 3.267, -5.398], [-4.615, 6.535, -5.38], [-3.077, 7.622, -5.396], [-7.691, 10.889, -5.377], [-6.15, 11.973, -5.394], [-1.54, 2.184, -5.382], [0.003, 3.264, -5.393], [-6.157, 8.708, -3.848], [-4.618, 9.796, -3.848], [-3.079, 4.354, -3.848], [-1.539, 5.442, -3.848], [-3.079, 8.708, -3.848], [-4.618, 5.442, -3.848], [-9.236, 8.708, -3.848], [-7.696, 9.796, -3.848], [0.0, 4.354, -3.848], [1.539, 5.442, -3.848], [-4.618, 10.884, -2.309], [-6.157, 7.619, -2.309], [-1.539, 6.531, -2.309], [-3.079, 3.265, -2.309], [-4.618, 6.531, -2.309], [-3.079, 7.619, -2.309], [-7.696, 10.884, -2.309], [-6.157, 11.973, -2.309], [-1.539, 2.177, -2.309], [0.0, 3.265, -2.309], [-6.157, 8.708, -0.77], [-4.618, 9.796, -0.77], [-3.079, 4.354, -0.77], [-1.539, 5.442, -0.77], [-3.079, 8.708, -0.77], [-4.618, 5.442, -0.77], [-9.236, 8.708, -0.77], [-7.696, 9.796, -0.77], [0.0, 4.354, -0.77], [1.539, 5.442, -0.77], [-4.618, 10.884, 0.77], [-6.157, 7.619, 0.77], [-1.539, 6.531, 0.77], [-3.079, 3.265, 0.77], [-4.618, 6.531, 0.77], [-3.079, 7.619, 0.77], [-7.696, 10.884, 0.77], [-6.157, 11.973, 0.77], [-1.539, 2.177, 0.77], [0.0, 3.265, 0.77], [-6.157, 8.708, 2.309], [-4.618, 9.796, 2.309], [-3.079, 4.354, 2.309], [-1.539, 5.442, 2.309], [-3.079, 8.708, 2.309], [-4.618, 5.442, 2.309], [-9.236, 8.708, 2.309], [-7.696, 9.796, 2.309], [0.0, 4.354, 2.309], [1.539, 5.442, 2.309], [-4.618, 10.884, 3.848], [-6.157, 7.619, 3.848], [-1.539, 6.531, 3.848], [-3.079, 3.265, 3.848], [-4.618, 6.531, 3.848], [-3.079, 7.619, 3.848], [-7.696, 10.884, 3.848], [-6.157, 11.973, 3.848], [-1.539, 2.177, 3.848], [0.0, 3.265, 3.848], [-6.158, 8.712, 5.383], [-4.618, 9.798, 5.394], [-3.08, 4.356, 5.382], [-1.541, 5.441, 5.398], [-3.076, 8.713, 5.376], [-4.617, 5.446, 5.398], [-9.236, 8.713, 5.381], [-7.696, 9.801, 5.396], [0.002, 4.361, 5.383], [1.543, 5.448, 5.397], [-6.154, 7.608, 6.918], [1.543, 2.176, 6.949], [-3.081, 3.25, 6.909], [-4.619, 10.884, 6.948], [-1.541, 2.178, 6.952], [-1.537, 6.524, 6.95], [0.002, 3.253, 6.917], [-4.614, 6.526, 6.951], [-6.156, 11.96, 6.9], [-3.075, 7.601, 6.902], [0.009, 4.363, 8.442], [-0.001, -0.06, 8.462], [-6.151, 8.72, 8.44], [-3.078, 8.663, 8.449], [-7.694, 9.834, 8.5], [-4.617, 9.838, 8.498], [-3.076, 4.316, 8.46], [1.545, 5.484, 8.499], [-1.542, 5.485, 8.51], [-4.613, 5.471, 8.5], [-6.177, 10.878, 9.969], [0.02, 2.182, 9.76], [-3.072, 6.514, 9.894], [-0.043, 6.526, 9.929], [-6.17, 6.538, 9.761], [-1.496, 4.348, 10.538], [-4.627, 8.755, 10.545], [1.507, 4.448, 10.589], [-7.648, 8.736, 10.558], [-4.654, 4.421, 10.591], [-4.532, 10.873, 12.372], [-1.512, 2.244, 12.455], [-1.551, 6.486, 12.337], [-3.036, 8.682, 13.149], [-0.018, -0.081, 13.069], [-0.096, 8.751, 13.077], [-4.694, 6.624, 12.382], [-6.232, 8.85, 13.154], [1.421, 2.185, 12.31], [0.063, 4.408, 13.163], [-3.067, 6.526, 14.95], [-3.09, 10.946, 14.83], [-4.578, 13.08, 15.674], [0.059, 2.139, 14.845], [-1.48, 4.323, 15.541], [-4.7, 4.43, 15.709], [-4.627, 8.772, 15.538], [-6.258, 10.994, 15.03], [1.411, 4.482, 15.666], [-0.13, 6.634, 14.911], [-3.03, 8.717, 18.202], [-4.579, 10.862, 17.432], [1.411, 2.253, 17.387], [0.039, 4.446, 18.239], [-1.563, 6.496, 17.378]]}}, {"contact_face": "(0001)", "contact_strains_percent": [6.0, -5.8], "area_angstrom2": 67.0, "formula": "C66Si65Ti56", "electron_barrier_eV": 0.09, "hole_barrier_eV": 2.13, "interface_energy_J_per_m2": 0.36, "k_mesh": [4, 4, 1], "largest_force_eV_per_angstrom": 0.085, "relaxation_settled": true, "thickest_mixed_layer_angstrom": 2.0, "contact_atoms": 56, "contact_atoms_over_3.6_angstrom_from_the_semiconductors": 32, "structure_from_the_learned_potential": {"lattice_angstrom": [[-6.157, 4.354, 0.0], [-3.079, -8.707, 0.0], [-0.547, -1.721, 33.82]], "species": ["Ti", "Ti", "Ti", "Ti", "Ti", "Ti", "Ti", "Ti", "Ti", "C", "Ti", "Ti", "Ti", "Ti", "Ti", "Ti", "Ti", "Ti", "Ti", "Ti", "C", "C", "C", "C", "C", "Si", "Si", "Si", "Si", "Si", "Si", "Si", "C", "Si", "Si", "Si", "C", "C", "C", "C", "C", "C", "C", "C", "C", "Si", "Si", "Si", "Si", "Si", "Si", "C", "Si", "C", "Si", "C", "Si", "C", "Si", "C", "Si", "C", "Si", "C", "Si", "C", "Si", "C", "Si", "C", "Si", "C", "Si", "C", "Si", "C", "Si", "C", "Si", "C", "Si", "C", "Si", "C", "Si", "C", "Si", "C", "Si", "C", "Si", "C", "Si", "C", "Si", "C", "Si", "C", "Si", "C", "Si", "C", "Si", "C", "Si", "C", "Si", "C", "Si", "C", "Si", "C", "Si", "C", "Si", "C", "Si", "C", "Si", "C", "Si", "C", "Si", "C", "Si", "C", "Si", "C", "Si", "C", "C", "C", "Si", "Si", "Si", "C", "Si", "Si", "C", "C", "Si", "Si", "Si", "C", "Si", "C", "Si", "C", "C", "C", "Ti", "Ti", "Ti", "Ti", "Ti", "Ti", "Ti", "Ti", "Ti", "Ti", "Ti", "Ti", "Ti", "Ti", "Ti", "Ti", "Ti", "Ti", "Ti", "Ti", "Ti", "Ti", "Ti", "Ti", "Ti", "Ti", "Ti", "Ti", "Ti", "Ti", "Ti", "Ti", "Ti", "Ti", "Ti", "Ti", "Ti"], "cartesian_positions_angstrom": [[-3.28, 0.183, -14.638], [-6.201, -0.145, -14.381], [-2.959, -4.97, -14.427], [-3.374, -8.022, -14.323], [-5.486, -5.953, -13.938], [-7.174, -2.616, -14.033], [-1.789, -2.233, -14.054], [-4.485, -2.463, -14.067], [-5.208, 2.309, -13.954], [-3.212, -1.111, -13.056], [-4.645, -4.297, -12.075], [-7.622, -4.422, -12.141], [-1.492, -4.261, -12.077], [-1.653, -0.05, -12.096], [-4.567, 0.112, -12.081], [-3.063, -6.499, -11.83], [-6.132, -6.474, -11.233], [-6.194, -2.124, -11.396], [-3.109, -2.149, -11.266], [-6.176, 2.249, -11.158], [-4.619, -7.549, -10.06], [-7.697, -3.173, -10.078], [-4.612, -3.247, -10.03], [-4.615, 1.123, -10.006], [-1.548, -3.272, -10.016], [-3.074, -4.463, -10.0], [-6.171, -4.311, -9.955], [-3.073, -8.601, -10.005], [-6.14, -0.03, -9.953], [-3.071, -0.002, -9.939], [-4.609, -6.525, -8.483], [-7.703, -2.175, -8.486], [-6.162, 3.252, -8.52], [-4.618, -2.201, -8.47], [-4.618, 2.184, -8.464], [-1.542, -2.196, -8.476], [-3.079, -1.125, -8.454], [-6.159, -5.456, -8.465], [-6.15, -1.12, -8.44], [-3.078, -5.459, -8.428], [-4.622, -7.625, -6.951], [-7.698, -3.274, -6.952], [-4.62, 1.087, -6.936], [-1.534, -3.269, -6.935], [-4.616, -3.272, -6.932], [-3.082, -8.709, -6.94], [-3.081, -0.001, -6.916], [-6.157, -4.352, -6.915], [-6.155, -0.002, -6.908], [-3.076, -4.353, -6.906], [-4.618, -2.179, -5.381], [-6.157, -5.445, -5.394], [-4.618, 2.177, -5.382], [-6.158, -1.094, -5.389], [-1.538, -2.177, -5.384], [-3.078, -5.447, -5.388], [-4.617, -6.534, -5.387], [-3.079, -1.09, -5.393], [-7.699, -2.183, -5.387], [-6.157, 3.266, -5.404], [-3.079, 0.0, -3.848], [-4.618, -3.265, -3.848], [-6.157, -4.354, -3.848], [-4.618, 1.088, -3.848], [0.0, 0.0, -3.848], [-1.539, -3.265, -3.848], [-3.079, -4.354, -3.848], [-1.539, 1.088, -3.848], [-6.157, 0.0, -3.848], [-7.696, -3.265, -3.848], [-4.618, -6.531, -2.309], [-3.079, -1.088, -2.309], [-4.618, -2.177, -2.309], [-6.157, -5.442, -2.309], [-7.696, -2.177, -2.309], [-6.157, 3.265, -2.309], [-1.539, -2.177, -2.309], [-3.079, -5.442, -2.309], [-4.618, 2.177, -2.309], [-6.157, -1.088, -2.309], [-3.079, -4.354, -0.77], [-1.539, 1.088, -0.77], [-3.079, 0.0, -0.77], [-4.618, -3.265, -0.77], [-6.157, 0.0, -0.77], [-7.696, -3.265, -0.77], [0.0, 0.0, -0.77], [-1.539, -3.265, -0.77], [-6.157, -4.354, -0.77], [-4.618, 1.088, -0.77], [-1.539, -2.177, 0.77], [-3.079, -5.442, 0.77], [-4.618, -6.531, 0.77], [-3.079, -1.088, 0.77], [-4.618, 2.177, 0.77], [-6.157, -1.088, 0.77], [-7.696, -2.177, 0.77], [-6.157, 3.265, 0.77], [-4.618, -2.177, 0.77], [-6.157, -5.442, 0.77], [0.0, 0.0, 2.309], [-1.539, -3.265, 2.309], [-3.079, -4.354, 2.309], [-1.539, 1.088, 2.309], [-6.157, -4.354, 2.309], [-4.618, 1.088, 2.309], [-6.157, 0.0, 2.309], [-7.696, -3.265, 2.309], [-3.079, 0.0, 2.309], [-4.618, -3.265, 2.309], [-7.696, -2.177, 3.848], [-6.157, 3.265, 3.848], [-1.539, -2.177, 3.848], [-3.079, -5.442, 3.848], [-4.618, -2.177, 3.848], [-6.157, -5.442, 3.848], [-4.618, 2.177, 3.848], [-6.157, -1.088, 3.848], [-4.618, -6.531, 3.848], [-3.079, -1.088, 3.848], [-6.152, -0.001, 5.369], [-7.701, -3.273, 5.41], [-0.004, -0.002, 5.387], [-1.532, -3.271, 5.39], [-3.08, -0.003, 5.378], [-4.615, -3.272, 5.399], [-6.158, -4.351, 5.38], [-4.616, 1.088, 5.398], [-3.076, -4.35, 5.366], [-1.545, 1.085, 5.409], [-6.152, -1.12, 6.881], [-3.078, -5.456, 6.887], [-4.606, 2.181, 6.926], [-1.546, -2.204, 6.928], [-4.615, -6.512, 6.935], [-6.159, -5.439, 6.944], [-4.627, -2.201, 6.943], [-7.698, -2.175, 6.949], [-3.08, -1.128, 6.924], [-6.16, 3.24, 6.959], [-3.066, 0.013, 8.408], [-3.077, -8.594, 8.407], [-6.14, -0.135, 8.454], [-4.613, 1.096, 8.454], [-6.177, -4.279, 8.448], [-1.548, -3.298, 8.47], [-3.084, -4.45, 8.456], [-4.618, -3.234, 8.524], [-4.615, -7.54, 8.5], [-7.692, -3.16, 8.552], [-6.164, 2.231, 9.458], [-3.111, -2.133, 9.68], [-6.09, -6.476, 9.747], [-6.166, -2.112, 10.184], [-3.042, -6.533, 10.143], [-1.517, -0.091, 10.508], [-4.632, 0.199, 10.559], [-1.518, -4.201, 10.57], [-7.779, -4.482, 10.532], [-4.612, -4.339, 10.575], [-3.774, -2.655, 12.409], [-0.987, -2.273, 12.36], [-4.55, 2.283, 12.634], [-4.991, -6.299, 12.458], [-6.526, -3.451, 12.602], [-2.34, -5.714, 12.695], [-3.166, -8.345, 12.948], [-2.98, -0.122, 12.793], [-5.803, -0.515, 12.946], [-3.988, -1.493, 15.07], [-6.839, -2.08, 14.943], [-2.998, 1.313, 14.964], [-5.646, 1.248, 15.144], [-2.085, -3.84, 14.744], [-4.879, -4.311, 14.611], [-7.49, -4.928, 15.119], [-1.309, -1.05, 14.952], [-3.429, -6.622, 15.126], [-5.624, -0.541, 17.201], [-2.14, -5.389, 17.228], [-4.715, 2.269, 17.793], [-1.309, -2.553, 17.292], [-3.88, -3.365, 17.085], [-6.519, -3.328, 17.29], [-3.086, -8.456, 17.169], [-2.73, 0.096, 17.292], [-5.224, -5.803, 17.209]]}, "structure_relaxed_in_r2scan": {"lattice_angstrom": [[-6.157, 4.354, 0.0], [-3.079, -8.707, 0.0], [-0.456, -1.719, 33.769]], "species": ["Ti", "Ti", "Ti", "Ti", "Ti", "Ti", "Ti", "Ti", "Ti", "C", "Ti", "Ti", "Ti", "Ti", "Ti", "Ti", "Ti", "Ti", "Ti", "Ti", "C", "C", "C", "C", "C", "Si", "Si", "Si", "Si", "Si", "Si", "Si", "C", "Si", "Si", "Si", "C", "C", "C", "C", "C", "C", "C", "C", "C", "Si", "Si", "Si", "Si", "Si", "Si", "C", "Si", "C", "Si", "C", "Si", "C", "Si", "C", "Si", "C", "Si", "C", "Si", "C", "Si", "C", "Si", "C", "Si", "C", "Si", "C", "Si", "C", "Si", "C", "Si", "C", "Si", "C", "Si", "C", "Si", "C", "Si", "C", "Si", "C", "Si", "C", "Si", "C", "Si", "C", "Si", "C", "Si", "C", "Si", "C", "Si", "C", "Si", "C", "Si", "C", "Si", "C", "Si", "C", "Si", "C", "Si", "C", "Si", "C", "Si", "C", "Si", "C", "Si", "C", "Si", "C", "Si", "C", "Si", "C", "C", "C", "Si", "Si", "Si", "C", "Si", "Si", "C", "C", "Si", "Si", "Si", "C", "Si", "C", "Si", "C", "C", "C", "Ti", "Ti", "Ti", "Ti", "Ti", "Ti", "Ti", "Ti", "Ti", "Ti", "Ti", "Ti", "Ti", "Ti", "Ti", "Ti", "Ti", "Ti", "Ti", "Ti", "Ti", "Ti", "Ti", "Ti", "Ti", "Ti", "Ti", "Ti", "Ti", "Ti", "Ti", "Ti", "Ti", "Ti", "Ti", "Ti", "Ti"], "cartesian_positions_angstrom": [[-3.338, 0.264, -14.626], [-6.229, -0.163, -14.355], [-2.975, -4.926, -14.424], [-3.526, -7.778, -14.34], [-5.604, -5.84, -13.98], [-7.237, -2.731, -14.094], [-1.818, -2.244, -14.105], [-4.547, -2.416, -14.005], [-5.311, 2.359, -13.936], [-3.188, -1.074, -13.088], [-4.647, -4.316, -12.078], [-7.68, -4.459, -12.09], [-1.479, -4.185, -12.058], [-1.586, -0.085, -12.108], [-4.568, 0.156, -12.083], [-2.958, -6.488, -11.843], [-6.098, -6.515, -11.28], [-6.18, -2.167, -11.564], [-3.157, -2.196, -11.363], [-6.168, 2.224, -11.039], [-4.61, -7.542, -10.064], [-7.69, -3.151, -10.1], [-4.622, -3.24, -10.034], [-4.598, 1.099, -9.999], [-1.554, -3.288, -10.001], [-3.085, -4.465, -10.002], [-6.176, -4.32, -9.98], [-3.068, -8.59, -10.005], [-6.125, -0.105, -9.984], [-3.048, -0.038, -9.972], [-4.611, -6.522, -8.495], [-7.693, -2.173, -8.498], [-6.157, 3.258, -8.51], [-4.612, -2.197, -8.485], [-4.607, 2.181, -8.477], [-1.547, -2.194, -8.483], [-3.074, -1.112, -8.433], [-6.157, -5.445, -8.456], [-6.145, -1.115, -8.418], [-3.076, -5.46, -8.424], [-4.619, -7.621, -6.946], [-7.697, -3.272, -6.948], [-4.617, 1.092, -6.931], [-1.531, -3.266, -6.928], [-4.612, -3.271, -6.928], [-3.08, -8.709, -6.946], [-3.078, 0.003, -6.918], [-6.154, -4.35, -6.921], [-6.152, 0.001, -6.912], [-3.073, -4.353, -6.914], [-4.617, -2.179, -5.39], [-6.155, -5.443, -5.387], [-4.616, 2.179, -5.39], [-6.156, -1.092, -5.381], [-1.538, -2.176, -5.39], [-3.076, -5.445, -5.382], [-4.615, -6.533, -5.394], [-3.078, -1.088, -5.384], [-7.696, -2.181, -5.396], [-6.156, 3.268, -5.397], [-3.079, 0.0, -3.848], [-4.618, -3.265, -3.848], [-6.157, -4.354, -3.848], [-4.618, 1.088, -3.848], [0.0, 0.0, -3.848], [-1.539, -3.265, -3.848], [-3.079, -4.354, -3.848], [-1.539, 1.088, -3.848], [-6.157, 0.0, -3.848], [-7.696, -3.265, -3.848], [-4.618, -6.531, -2.309], [-3.079, -1.088, -2.309], [-4.618, -2.177, -2.309], [-6.157, -5.442, -2.309], [-7.696, -2.177, -2.309], [-6.157, 3.265, -2.309], [-1.539, -2.177, -2.309], [-3.079, -5.442, -2.309], [-4.618, 2.177, -2.309], [-6.157, -1.088, -2.309], [-3.079, -4.354, -0.77], [-1.539, 1.088, -0.77], [-3.079, 0.0, -0.77], [-4.618, -3.265, -0.77], [-6.157, 0.0, -0.77], [-7.696, -3.265, -0.77], [0.0, 0.0, -0.77], [-1.539, -3.265, -0.77], [-6.157, -4.354, -0.77], [-4.618, 1.088, -0.77], [-1.539, -2.177, 0.77], [-3.079, -5.442, 0.77], [-4.618, -6.531, 0.77], [-3.079, -1.088, 0.77], [-4.618, 2.177, 0.77], [-6.157, -1.088, 0.77], [-7.696, -2.177, 0.77], [-6.157, 3.265, 0.77], [-4.618, -2.177, 0.77], [-6.157, -5.442, 0.77], [0.0, 0.0, 2.309], [-1.539, -3.265, 2.309], [-3.079, -4.354, 2.309], [-1.539, 1.088, 2.309], [-6.157, -4.354, 2.309], [-4.618, 1.088, 2.309], [-6.157, 0.0, 2.309], [-7.696, -3.265, 2.309], [-3.079, 0.0, 2.309], [-4.618, -3.265, 2.309], [-7.696, -2.177, 3.848], [-6.157, 3.265, 3.848], [-1.539, -2.177, 3.848], [-3.079, -5.442, 3.848], [-4.618, -2.177, 3.848], [-6.157, -5.442, 3.848], [-4.618, 2.177, 3.848], [-6.157, -1.088, 3.848], [-4.618, -6.531, 3.848], [-3.079, -1.088, 3.848], [-6.156, 0.001, 5.379], [-7.702, -3.269, 5.401], [-0.005, 0.0, 5.393], [-1.536, -3.264, 5.386], [-3.084, -0.002, 5.39], [-4.615, -3.267, 5.391], [-6.16, -4.345, 5.378], [-4.621, 1.091, 5.394], [-3.078, -4.351, 5.376], [-1.547, 1.085, 5.405], [-6.156, -1.116, 6.88], [-3.079, -5.459, 6.88], [-4.598, 2.186, 6.935], [-1.553, -2.195, 6.934], [-4.626, -6.507, 6.947], [-6.163, -5.428, 6.904], [-4.635, -2.204, 6.956], [-7.698, -2.18, 6.959], [-3.087, -1.118, 6.931], [-6.163, 3.257, 6.955], [-3.046, 0.037, 8.431], [-3.084, -8.571, 8.413], [-6.134, -0.155, 8.472], [-4.593, 1.101, 8.458], [-6.19, -4.359, 8.472], [-1.559, -3.3, 8.448], [-3.085, -4.479, 8.464], [-4.643, -3.253, 8.522], [-4.618, -7.504, 8.523], [-7.686, -3.16, 8.564], [-6.15, 2.214, 9.384], [-3.135, -2.127, 9.634], [-6.074, -6.529, 9.967], [-6.178, -2.149, 10.189], [-3.034, -6.544, 10.212], [-1.485, -0.124, 10.494], [-4.71, 0.19, 10.561], [-1.513, -4.134, 10.53], [-7.814, -4.502, 10.491], [-4.585, -4.328, 10.537], [-3.868, -2.573, 12.372], [-1.058, -2.23, 12.405], [-4.554, 2.271, 12.558], [-4.887, -6.168, 12.596], [-6.47, -3.585, 12.57], [-2.197, -5.73, 12.674], [-3.155, -8.341, 12.916], [-2.968, -0.052, 12.737], [-5.729, -0.417, 12.99], [-3.9, -1.492, 15.016], [-6.745, -2.013, 14.869], [-3.005, 1.343, 14.957], [-5.624, 1.369, 15.117], [-2.049, -3.78, 14.734], [-4.835, -4.258, 14.708], [-7.466, -4.825, 14.983], [-1.271, -0.969, 14.988], [-3.399, -6.636, 15.109], [-5.63, -0.466, 17.163], [-2.126, -5.387, 17.167], [-4.73, 2.197, 17.679], [-1.288, -2.6, 17.281], [-3.834, -3.303, 17.105], [-6.452, -3.283, 17.172], [-2.995, -8.413, 17.14], [-2.715, 0.19, 17.275], [-5.205, -5.749, 17.205]]}}, {"contact_face": "(10-10)", "contact_strains_percent": [4.9, -6.2], "area_angstrom2": 26.8, "formula": "C26Si26Ti24", "electron_barrier_eV": 0.21, "hole_barrier_eV": 2.01, "interface_energy_J_per_m2": 0.07, "rough_electron_barriers_at_the_semiconductors_upper_and_lower_faces_from_the_field_in_its_middle_eV": [0.26, 0.15], "k_mesh": [6, 6, 1], "largest_force_eV_per_angstrom": 0.156, "relaxation_settled": true, "thickest_mixed_layer_angstrom": 0.0, "contact_atoms": 24, "contact_atoms_over_3.6_angstrom_from_the_semiconductors": 16, "structure_from_the_learned_potential": {"lattice_angstrom": [[3.079, 4.354, 0.0], [-3.079, 4.354, 0.0], [-0.924, -2.205, 34.584]], "species": ["Ti", "Ti", "Ti", "Ti", "Ti", "Ti", "Ti", "Ti", "C", "C", "Si", "Si", "C", "Si", "C", "Si", "Si", "C", "Si", "C", "Si", "C", "Si", "C", "Si", "C", "Si", "C", "Si", "C", "Si", "C", "Si", "C", "Si", "C", "Si", "C", "Si", "C", "Si", "C", "Si", "C", "Si", "C", "Si", "C", "Si", "Si", "C", "C", "C", "C", "Si", "Si", "Si", "Si", "C", "C", "Ti", "Ti", "Ti", "Ti", "Ti", "Ti", "Ti", "Ti", "Ti", "Ti", "Ti", "Ti", "Ti", "Ti", "Ti", "Ti"], "cartesian_positions_angstrom": [[-1.397, 2.202, -13.081], [-1.397, 6.555, -13.082], [-2.77, 4.378, -12.38], [0.311, 4.378, -12.38], [-0.028, 2.2, -10.571], [-0.029, 6.554, -10.571], [-1.479, 4.37, -9.864], [1.599, 4.371, -9.862], [0.005, 3.301, -8.502], [0.005, 7.654, -8.502], [1.532, 2.167, -8.434], [-1.546, 2.168, -8.434], [1.54, 5.422, -6.914], [0.001, -0.006, -6.942], [-1.538, 5.422, -6.914], [0.001, 4.348, -6.942], [-1.538, 6.532, -5.374], [0.001, 7.616, -5.403], [-1.538, 2.178, -5.374], [0.001, 3.262, -5.403], [-3.079, 4.354, -3.848], [-1.539, 5.442, -3.848], [0.0, 4.354, -3.848], [1.539, 5.442, -3.848], [-1.539, 6.531, -2.309], [0.0, 7.619, -2.309], [-1.539, 2.177, -2.309], [0.0, 3.265, -2.309], [-3.079, 4.354, -0.77], [-1.539, 5.442, -0.77], [0.0, 4.354, -0.77], [1.539, 5.442, -0.77], [-1.539, 6.531, 0.77], [0.0, 7.619, 0.77], [-1.539, 2.177, 0.77], [0.0, 3.265, 0.77], [-3.079, 4.354, 2.309], [-1.539, 5.442, 2.309], [0.0, 4.354, 2.309], [1.539, 5.442, 2.309], [-1.539, 6.531, 3.848], [0.0, 7.619, 3.848], [-1.539, 2.177, 3.848], [0.0, 3.265, 3.848], [-3.079, 4.351, 5.386], [-1.539, 5.438, 5.391], [0.001, 4.351, 5.386], [1.539, 5.439, 5.391], [-1.539, 2.176, 6.916], [1.539, 2.175, 6.915], [0.0, 3.26, 6.942], [-0.001, 7.613, 6.942], [1.539, 5.417, 8.455], [-1.54, 5.418, 8.456], [-0.001, 4.344, 8.483], [-0.0, -0.01, 8.483], [-1.532, 6.518, 9.973], [-1.532, 2.162, 9.973], [-0.006, 7.648, 10.044], [-0.006, 3.294, 10.044], [-1.599, 4.365, 11.401], [1.479, 4.364, 11.406], [0.033, 2.192, 12.117], [0.033, 6.546, 12.117], [-0.323, 4.358, 13.925], [2.763, 4.359, 13.925], [1.395, 2.185, 14.624], [1.394, 6.534, 14.626], [1.073, 4.36, 16.444], [-2.004, 4.36, 16.44], [-0.319, 6.536, 17.162], [-0.32, 2.181, 17.163], [-0.612, 4.357, 18.964], [2.47, 4.357, 18.965], [1.075, 2.181, 19.685], [1.075, 6.533, 19.685]]}, "structure_relaxed_in_r2scan": {"lattice_angstrom": [[3.079, 4.354, 0.0], [-3.079, 4.354, 0.0], [-0.236, -2.195, 34.607]], "species": ["Ti", "Ti", "Ti", "Ti", "Ti", "Ti", "Ti", "Ti", "C", "C", "Si", "Si", "C", "Si", "C", "Si", "Si", "C", "Si", "C", "Si", "C", "Si", "C", "Si", "C", "Si", "C", "Si", "C", "Si", "C", "Si", "C", "Si", "C", "Si", "C", "Si", "C", "Si", "C", "Si", "C", "Si", "C", "Si", "C", "Si", "Si", "C", "C", "C", "C", "Si", "Si", "Si", "Si", "C", "C", "Ti", "Ti", "Ti", "Ti", "Ti", "Ti", "Ti", "Ti", "Ti", "Ti", "Ti", "Ti", "Ti", "Ti", "Ti", "Ti"], "cartesian_positions_angstrom": [[-1.512, 2.204, -13.114], [-1.51, 6.556, -13.117], [-3.079, 4.383, -12.373], [0.002, 4.381, -12.372], [-0.006, 2.231, -10.562], [-0.007, 6.585, -10.563], [-1.535, 4.357, -9.871], [1.544, 4.358, -9.868], [-0.003, 3.316, -8.501], [-0.003, 7.67, -8.501], [1.536, 2.165, -8.452], [-1.543, 2.166, -8.452], [1.537, 5.44, -6.914], [-0.002, 0.007, -6.947], [-1.541, 5.44, -6.914], [-0.002, 4.36, -6.947], [-1.541, 6.534, -5.381], [-0.002, 7.618, -5.397], [-1.541, 2.18, -5.381], [-0.002, 3.264, -5.397], [-3.079, 4.354, -3.848], [-1.539, 5.442, -3.848], [0.0, 4.354, -3.848], [1.539, 5.442, -3.848], [-1.539, 6.531, -2.309], [0.0, 7.619, -2.309], [-1.539, 2.177, -2.309], [0.0, 3.265, -2.309], [-3.079, 4.354, -0.77], [-1.539, 5.442, -0.77], [0.0, 4.354, -0.77], [1.539, 5.442, -0.77], [-1.539, 6.531, 0.77], [0.0, 7.619, 0.77], [-1.539, 2.177, 0.77], [0.0, 3.265, 0.77], [-3.079, 4.354, 2.309], [-1.539, 5.442, 2.309], [0.0, 4.354, 2.309], [1.539, 5.442, 2.309], [-1.539, 6.531, 3.848], [0.0, 7.619, 3.848], [-1.539, 2.177, 3.848], [0.0, 3.265, 3.848], [-3.08, 4.359, 5.389], [-1.54, 5.448, 5.391], [-0.001, 4.359, 5.389], [1.538, 5.448, 5.391], [-1.541, 2.185, 6.927], [1.537, 2.185, 6.926], [-0.002, 3.272, 6.934], [-0.002, 7.626, 6.934], [1.536, 5.426, 8.447], [-1.543, 5.426, 8.448], [-0.004, 4.348, 8.496], [-0.004, -0.006, 8.496], [-1.537, 6.502, 9.993], [-1.538, 2.142, 9.994], [-0.007, 7.65, 10.044], [-0.007, 3.296, 10.044], [-1.593, 4.339, 11.404], [1.482, 4.337, 11.42], [0.021, 2.212, 12.104], [0.022, 6.568, 12.107], [-0.194, 4.359, 13.91], [2.902, 4.362, 13.91], [1.395, 2.189, 14.666], [1.391, 6.53, 14.668], [1.269, 4.363, 16.454], [-1.808, 4.364, 16.445], [-0.254, 6.542, 17.193], [-0.254, 2.186, 17.192], [-0.234, 4.364, 18.978], [2.851, 4.365, 18.979], [1.291, 2.192, 19.707], [1.291, 6.541, 19.707]]}}, {"contact_face": "(0001)", "contact_strains_percent": [6.0, -5.8], "area_angstrom2": 67.0, "formula": "C60Si62Ti54", "electron_barrier_eV": 0.16, "hole_barrier_eV": 2.06, "interface_energy_J_per_m2": 0.48, "k_mesh": [6, 2, 1], "largest_force_eV_per_angstrom": 0.078, "relaxation_settled": true, "thickest_mixed_layer_angstrom": 1.6, "contact_atoms": 54, "contact_atoms_over_3.6_angstrom_from_the_semiconductors": 28, "structure_from_the_learned_potential": {"lattice_angstrom": [[3.079, 4.354, 0.0], [-9.236, 8.707, 0.0], [-0.709, 0.22, 32.36]], "species": ["Ti", "Ti", "Ti", "Ti", "Ti", "Ti", "Ti", "Ti", "Ti", "Si", "Ti", "Ti", "Ti", "Ti", "Ti", "Ti", "Ti", "Ti", "Ti", "C", "C", "Si", "C", "C", "C", "Si", "Si", "Si", "Si", "C", "Si", "Si", "Si", "Si", "C", "C", "Si", "C", "C", "Si", "C", "Si", "C", "Si", "C", "Si", "C", "Si", "C", "Si", "C", "Si", "C", "Si", "C", "Si", "C", "Si", "C", "Si", "C", "Si", "C", "Si", "C", "Si", "C", "Si", "C", "Si", "C", "Si", "C", "Si", "C", "Si", "C", "Si", "C", "Si", "C", "Si", "C", "Si", "C", "Si", "C", "Si", "C", "Si", "C", "Si", "C", "Si", "C", "Si", "C", "Si", "C", "Si", "C", "Si", "C", "Si", "C", "Si", "C", "Si", "C", "Si", "C", "Si", "C", "Si", "C", "Si", "C", "Si", "C", "C", "C", "Si", "C", "Si", "C", "Si", "Si", "Si", "C", "Si", "Si", "Si", "Si", "C", "C", "C", "Si", "C", "C", "Ti", "Ti", "Ti", "Ti", "Ti", "Ti", "Ti", "Ti", "Ti", "Si", "Ti", "Ti", "Ti", "Ti", "Ti", "Ti", "Ti", "Ti", "Ti", "Ti", "Ti", "Ti", "Ti", "Ti", "Ti", "Ti", "Ti", "Ti", "Ti", "Ti", "Ti", "Ti", "Ti", "Ti", "Ti", "Ti", "Ti"], "cartesian_positions_angstrom": [[-7.371, 6.501, -12.951], [-1.798, 6.706, -12.936], [0.847, 5.417, -12.953], [0.967, 2.491, -12.727], [-6.512, 9.032, -12.706], [-6.123, 12.838, -12.585], [-4.356, 5.133, -12.617], [-1.691, 3.946, -12.343], [-3.918, 8.299, -12.297], [-0.697, 1.926, -10.975], [-6.047, 10.872, -10.569], [-5.99, 6.709, -10.622], [-3.097, 6.53, -10.484], [-0.118, 6.518, -10.55], [1.234, 4.061, -10.263], [-7.937, 8.916, -10.137], [-1.572, 8.694, -9.929], [-1.541, 4.296, -9.57], [-4.57, 8.833, -9.559], [-6.18, 12.1, -8.568], [-3.085, 3.239, -8.508], [-1.521, 1.974, -8.517], [-6.13, 7.724, -8.512], [-3.083, 7.649, -8.471], [-0.026, 3.233, -8.466], [1.562, 2.2, -8.445], [-4.592, 11.049, -8.455], [-4.639, 6.482, -8.434], [-1.555, 6.538, -8.393], [-4.603, 9.818, -6.981], [0.002, 0.013, -6.961], [-3.088, 4.316, -6.943], [0.002, 4.308, -6.918], [-6.154, 8.748, -6.948], [-7.688, 9.808, -6.909], [-4.616, 5.412, -6.901], [-3.075, 8.712, -6.926], [1.526, 5.404, -6.893], [-1.548, 5.386, -6.919], [-4.61, 10.894, -5.393], [-6.146, 7.628, -5.415], [-1.543, 6.517, -5.378], [-3.087, 3.251, -5.4], [-4.614, 6.534, -5.374], [-3.079, 7.616, -5.399], [-7.691, 10.893, -5.369], [-6.146, 11.976, -5.411], [-1.542, 2.174, -5.374], [-0.002, 3.25, -5.377], [-6.157, 8.708, -3.848], [-4.618, 9.796, -3.848], [-3.079, 4.354, -3.848], [-1.539, 5.442, -3.848], [-3.079, 8.708, -3.848], [-4.618, 5.442, -3.848], [-9.236, 8.708, -3.848], [-7.696, 9.796, -3.848], [0.0, 4.354, -3.848], [1.539, 5.442, -3.848], [-4.618, 10.884, -2.309], [-6.157, 7.619, -2.309], [-1.539, 6.531, -2.309], [-3.079, 3.265, -2.309], [-4.618, 6.531, -2.309], [-3.079, 7.619, -2.309], [-7.696, 10.884, -2.309], [-6.157, 11.973, -2.309], [-1.539, 2.177, -2.309], [0.0, 3.265, -2.309], [-6.157, 8.708, -0.77], [-4.618, 9.796, -0.77], [-3.079, 4.354, -0.77], [-1.539, 5.442, -0.77], [-3.079, 8.708, -0.77], [-4.618, 5.442, -0.77], [-9.236, 8.708, -0.77], [-7.696, 9.796, -0.77], [0.0, 4.354, -0.77], [1.539, 5.442, -0.77], [-4.618, 10.884, 0.77], [-6.157, 7.619, 0.77], [-1.539, 6.531, 0.77], [-3.079, 3.265, 0.77], [-4.618, 6.531, 0.77], [-3.079, 7.619, 0.77], [-7.696, 10.884, 0.77], [-6.157, 11.973, 0.77], [-1.539, 2.177, 0.77], [0.0, 3.265, 0.77], [-6.157, 8.708, 2.309], [-4.618, 9.796, 2.309], [-3.079, 4.354, 2.309], [-1.539, 5.442, 2.309], [-3.079, 8.708, 2.309], [-4.618, 5.442, 2.309], [-9.236, 8.708, 2.309], [-7.696, 9.796, 2.309], [0.0, 4.354, 2.309], [1.539, 5.442, 2.309], [-4.618, 10.884, 3.848], [-6.157, 7.619, 3.848], [-1.539, 6.531, 3.848], [-3.079, 3.265, 3.848], [-4.618, 6.531, 3.848], [-3.079, 7.619, 3.848], [-7.696, 10.884, 3.848], [-6.157, 11.973, 3.848], [-1.539, 2.177, 3.848], [0.0, 3.265, 3.848], [-6.156, 8.704, 5.376], [-4.626, 9.791, 5.397], [-3.077, 4.342, 5.382], [-1.545, 5.435, 5.387], [-3.084, 8.697, 5.372], [-4.62, 5.42, 5.396], [-9.229, 8.719, 5.389], [-7.686, 9.807, 5.414], [-0.001, 4.368, 5.369], [1.547, 5.448, 5.414], [-3.093, 7.564, 6.891], [-3.094, 3.225, 6.909], [-4.617, 10.882, 6.925], [-6.149, 7.571, 6.908], [1.537, 2.217, 6.941], [0.004, 3.287, 6.917], [-1.548, 6.49, 6.935], [-4.614, 6.475, 6.946], [-1.54, 2.197, 6.959], [-6.147, 11.988, 6.971], [-3.103, 8.643, 8.401], [-6.177, 8.683, 8.403], [0.019, 0.153, 8.441], [0.027, 4.406, 8.44], [-1.578, 5.421, 8.483], [-4.625, 9.807, 8.469], [-7.673, 9.897, 8.494], [-3.062, 4.178, 8.526], [-4.625, 5.389, 8.517], [1.521, 5.577, 8.568], [-6.131, 11.0, 9.604], [-3.074, 6.447, 9.766], [-6.176, 6.504, 9.765], [-0.295, 2.429, 10.085], [-0.311, 6.175, 10.3], [-1.69, 8.669, 10.554], [-4.666, 8.679, 10.487], [-7.585, 8.856, 10.551], [1.734, 4.364, 10.618], [-2.289, 4.034, 11.059], [-5.642, 10.231, 12.351], [-3.337, 5.981, 12.473], [-6.041, 7.184, 12.529], [-1.54, 1.856, 12.633], [1.142, 2.506, 12.56], [-0.614, 4.58, 12.876], [-0.857, 7.44, 12.925], [-3.4, 8.718, 12.98], [-8.502, 8.506, 13.058], [-4.942, 5.608, 14.794], [-2.478, 7.167, 15.146], [-2.586, 4.364, 15.019], [-7.526, 6.598, 14.946], [-5.244, 8.258, 15.19], [2.044, 4.226, 14.815], [-7.176, 10.115, 14.902], [0.015, 5.799, 15.373], [-0.359, 2.696, 14.961], [-3.347, 8.886, 17.346], [-3.694, 5.81, 17.234], [-0.763, 7.49, 17.47], [-5.877, 9.995, 17.249], [-5.905, 7.311, 17.768], [1.352, 3.231, 17.224], [-8.265, 8.497, 16.987], [-1.267, 4.323, 17.46], [-1.046, 1.582, 17.352]]}, "structure_relaxed_in_r2scan": {"lattice_angstrom": [[3.079, 4.354, 0.0], [-9.236, 8.707, 0.0], [-0.729, 0.504, 32.27]], "species": ["Ti", "Ti", "Ti", "Ti", "Ti", "Ti", "Ti", "Ti", "Ti", "Si", "Ti", "Ti", "Ti", "Ti", "Ti", "Ti", "Ti", "Ti", "Ti", "C", "C", "Si", "C", "C", "C", "Si", "Si", "Si", "Si", "C", "Si", "Si", "Si", "Si", "C", "C", "Si", "C", "C", "Si", "C", "Si", "C", "Si", "C", "Si", "C", "Si", "C", "Si", "C", "Si", "C", "Si", "C", "Si", "C", "Si", "C", "Si", "C", "Si", "C", "Si", "C", "Si", "C", "Si", "C", "Si", "C", "Si", "C", "Si", "C", "Si", "C", "Si", "C", "Si", "C", "Si", "C", "Si", "C", "Si", "C", "Si", "C", "Si", "C", "Si", "C", "Si", "C", "Si", "C", "Si", "C", "Si", "C", "Si", "C", "Si", "C", "Si", "C", "Si", "C", "Si", "C", "Si", "C", "Si", "C", "Si", "C", "Si", "C", "C", "C", "Si", "C", "Si", "C", "Si", "Si", "Si", "C", "Si", "Si", "Si", "Si", "C", "C", "C", "Si", "C", "C", "Ti", "Ti", "Ti", "Ti", "Ti", "Ti", "Ti", "Ti", "Ti", "Si", "Ti", "Ti", "Ti", "Ti", "Ti", "Ti", "Ti", "Ti", "Ti", "Ti", "Ti", "Ti", "Ti", "Ti", "Ti", "Ti", "Ti", "Ti", "Ti", "Ti", "Ti", "Ti", "Ti", "Ti", "Ti", "Ti", "Ti"], "cartesian_positions_angstrom": [[-7.326, 6.59, -12.972], [-1.803, 6.679, -12.869], [0.728, 5.227, -12.824], [0.864, 2.423, -12.726], [-6.511, 9.158, -12.723], [-6.139, 12.709, -12.494], [-4.319, 5.044, -12.551], [-1.744, 3.775, -12.461], [-3.918, 8.353, -12.315], [-0.753, 1.816, -10.982], [-6.012, 10.836, -10.526], [-6.019, 6.725, -10.605], [-3.125, 6.555, -10.466], [-0.128, 6.531, -10.533], [1.256, 3.99, -10.223], [-7.934, 8.931, -10.195], [-1.608, 8.664, -9.92], [-1.542, 4.289, -9.72], [-4.564, 8.803, -9.518], [-6.184, 12.094, -8.577], [-3.094, 3.246, -8.518], [-1.542, 2.002, -8.511], [-6.136, 7.718, -8.496], [-3.075, 7.634, -8.459], [-0.039, 3.222, -8.469], [1.555, 2.155, -8.441], [-4.597, 11.041, -8.457], [-4.644, 6.455, -8.442], [-1.554, 6.492, -8.413], [-4.602, 9.82, -6.96], [-0.002, 0.006, -6.969], [-3.084, 4.318, -6.958], [-0.009, 4.307, -6.939], [-6.156, 8.747, -6.944], [-7.695, 9.802, -6.887], [-4.614, 5.414, -6.889], [-3.072, 8.708, -6.929], [1.52, 5.399, -6.905], [-1.548, 5.398, -6.898], [-4.609, 10.899, -5.395], [-6.146, 7.632, -5.404], [-1.545, 6.524, -5.382], [-3.086, 3.253, -5.396], [-4.616, 6.534, -5.378], [-3.083, 7.619, -5.389], [-7.695, 10.895, -5.372], [-6.15, 11.978, -5.405], [-1.547, 2.167, -5.39], [-0.009, 3.253, -5.377], [-6.157, 8.708, -3.848], [-4.618, 9.796, -3.848], [-3.079, 4.354, -3.848], [-1.539, 5.442, -3.848], [-3.079, 8.708, -3.848], [-4.618, 5.442, -3.848], [-9.236, 8.708, -3.848], [-7.696, 9.796, -3.848], [0.0, 4.354, -3.848], [1.539, 5.442, -3.848], [-4.618, 10.884, -2.309], [-6.157, 7.619, -2.309], [-1.539, 6.531, -2.309], [-3.079, 3.265, -2.309], [-4.618, 6.531, -2.309], [-3.079, 7.619, -2.309], [-7.696, 10.884, -2.309], [-6.157, 11.973, -2.309], [-1.539, 2.177, -2.309], [0.0, 3.265, -2.309], [-6.157, 8.708, -0.77], [-4.618, 9.796, -0.77], [-3.079, 4.354, -0.77], [-1.539, 5.442, -0.77], [-3.079, 8.708, -0.77], [-4.618, 5.442, -0.77], [-9.236, 8.708, -0.77], [-7.696, 9.796, -0.77], [0.0, 4.354, -0.77], [1.539, 5.442, -0.77], [-4.618, 10.884, 0.77], [-6.157, 7.619, 0.77], [-1.539, 6.531, 0.77], [-3.079, 3.265, 0.77], [-4.618, 6.531, 0.77], [-3.079, 7.619, 0.77], [-7.696, 10.884, 0.77], [-6.157, 11.973, 0.77], [-1.539, 2.177, 0.77], [0.0, 3.265, 0.77], [-6.157, 8.708, 2.309], [-4.618, 9.796, 2.309], [-3.079, 4.354, 2.309], [-1.539, 5.442, 2.309], [-3.079, 8.708, 2.309], [-4.618, 5.442, 2.309], [-9.236, 8.708, 2.309], [-7.696, 9.796, 2.309], [0.0, 4.354, 2.309], [1.539, 5.442, 2.309], [-4.618, 10.884, 3.848], [-6.157, 7.619, 3.848], [-1.539, 6.531, 3.848], [-3.079, 3.265, 3.848], [-4.618, 6.531, 3.848], [-3.079, 7.619, 3.848], [-7.696, 10.884, 3.848], [-6.157, 11.973, 3.848], [-1.539, 2.177, 3.848], [0.0, 3.265, 3.848], [-6.152, 8.712, 5.376], [-4.62, 9.797, 5.391], [-3.084, 4.346, 5.39], [-1.546, 5.433, 5.379], [-3.081, 8.702, 5.383], [-4.622, 5.432, 5.398], [-9.226, 8.723, 5.391], [-7.684, 9.809, 5.4], [0.003, 4.369, 5.373], [1.55, 5.452, 5.408], [-3.083, 7.58, 6.906], [-3.095, 3.231, 6.909], [-4.606, 10.89, 6.928], [-6.146, 7.593, 6.884], [1.545, 2.219, 6.935], [0.013, 3.286, 6.897], [-1.543, 6.488, 6.942], [-4.617, 6.497, 6.958], [-1.534, 2.202, 6.964], [-6.14, 12.002, 6.957], [-3.092, 8.687, 8.417], [-6.168, 8.624, 8.438], [0.017, 0.171, 8.438], [0.036, 4.368, 8.444], [-1.57, 5.404, 8.477], [-4.611, 9.82, 8.462], [-7.665, 9.889, 8.476], [-3.066, 4.169, 8.529], [-4.632, 5.434, 8.526], [1.523, 5.595, 8.581], [-6.114, 10.984, 9.496], [-3.075, 6.472, 9.696], [-6.245, 6.487, 9.956], [-0.286, 2.447, 10.185], [-0.28, 6.151, 10.276], [-1.668, 8.706, 10.523], [-4.663, 8.719, 10.479], [-7.631, 8.896, 10.541], [1.746, 4.354, 10.546], [-2.283, 4.014, 11.071], [-5.533, 10.401, 12.31], [-3.415, 6.002, 12.452], [-5.973, 7.324, 12.608], [-1.538, 1.77, 12.662], [1.178, 2.638, 12.58], [-0.677, 4.553, 12.938], [-0.911, 7.36, 12.749], [-3.262, 8.833, 12.964], [-8.406, 8.666, 13.076], [-4.947, 5.779, 14.897], [-2.381, 7.065, 15.049], [-2.804, 4.272, 14.961], [-7.416, 6.828, 14.998], [-5.04, 8.41, 15.126], [2.104, 4.197, 14.904], [-6.993, 10.172, 14.82], [0.112, 5.902, 15.208], [-0.253, 2.63, 15.027], [-3.239, 8.968, 17.308], [-3.548, 5.826, 17.318], [-0.69, 7.481, 17.372], [-5.704, 10.037, 17.206], [-5.748, 7.376, 17.681], [1.476, 3.067, 17.272], [-8.257, 8.823, 16.996], [-1.152, 4.397, 17.218], [-1.245, 1.569, 17.394]]}}], "notes_on_the_results": {"notes": ["the relaxation of cell 1 stopped before it had settled, so those values aren't a fully relaxed interface's", "in 2 of its 4 cells the two crystals have mixed, so the interface isn't abrupt: the barrier there is that of the mixed layer found, and not of the contact's own crystal and face, and the interface energy includes the heat of that reaction, as far as this thin cell and short search let it go", "the search could add or remove atoms at the chemical potentials given, as if from a reservoir, and the interface energy includes what that gained; had the two crystals been their only source, with pure elements left over, the same cells would give 0.33 J/m², or less if those elements reacted in turn", "in cell 1 the thin contact has sheared, changed its structure or lost its order, as most atoms in its middle have left its crystal's sites, and the interface energy includes what that gained"]}, "run_times": ["structure search with the learned potential PET-MAD, 5 runs (76 to 187 atoms): 338 to 1,148 s each on 16 vCPUs (AMD EPYC, Intel Xeon).", "r²SCAN relaxation in our DFT code, 4 runs (76 to 187 atoms): 144 to 1,454 s each on 16 vCPUs (AMD EPYC, Intel Xeon).", "r²SCAN single point in our DFT code (170 atoms): 487 s on 16 vCPUs (AMD EPYC).", "r²SCAN single point in our DFT code, 3 runs (76 to 187 atoms): 53 to 230 s each on 16 vCPUs (AMD EPYC, Intel Xeon)."]}